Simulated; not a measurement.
{"property": "hyperfine couplings of a paramagnetic defect, as ESR and ENDOR would see them", "host": "silicon", "formula": "Si", "defect": "Zn on a site of Si", "symbol": "Zn_Si", "charge": -1, "spin_S": "1/2", "method": "Every coupling is calculated by DFT, and not measured, in the plane-wave PAW program VASP 6.6.1 (a patched build), with the tensors as in Szász, Hornos, Marsman and Gali (Phys. Rev. B 88, 075202). Each is under its method's name: the screened hybrid HSE06; DD-PBE0, an unscreened hybrid with a share of 1/ε∞ = 0.089 of exact exchange (with ε∞ from HSE06 in our DFT code); the meta-GGA r²SCAN; or the GGA PBEsol. With less exact exchange a trapped carrier tends to spread further. The cell has 216 sites, on r²SCAN's lattice from our DFT code, with the Γ point alone, a cutoff of 400 eV and the PAW files Si_GW and Zn_GW. The starting structure and the spin came from an earlier search over sites, shapes and spins, in r²SCAN and HSE06 in our DFT code. That state was first relaxed more tightly in HSE06 in that program. HSE06 relaxed it at that spin, aiming at forces under 0.05 eV/Å. Each method was then made self-consistent at that one structure and spin, from HSE06's orbitals. To show the one k-point's error, which is probably smaller in the hybrids, PBEsol was also run on a 2×2×2 Monkhorst–Pack mesh. It leaves out the frozen core's polarisation at Si and Zn. The calculation is scalar-relativistic, with no spin–orbit coupling, and so has no g shift and no orbital term. It has no vibrations either. Nuclear spins, moments and abundances are from EasySpin's table, after Stone (IAEA INDC(NDS)-0658 and 0650). For Zn the quadrupole moment is from Stone's later table (INDC(NDS)-0833).", "lab_check": "For nuclei other than transition-metal guests' own, the method passed its check against 73 measured couplings of 45 centres: HSE06's median error in a coupling's size was 7%, with 65 within 30%. DD-PBE0's was 7%, r²SCAN's 10% and PBEsol's 19%. HSE06's median error in 16 measured quadrupole couplings' sizes was 8%, and 58 of 71 centres had the point group of their source's model. Signs weren't checked, and many of the measured values were read from abstracts or from others' tables. Another 8 measured centres have no finished calculation.", "known_error": "In tests in HSE06 on a few centres, the largest coupling of the atom with the most spin changed by up to 7% in a cell twice as large (5 centres, in SiC, AlN, Si₃N₄ and HfO₂), by up to 3% with a higher cutoff and finer grids (9 centres), and by under 1% when relaxed further (10). In the first two of those tests, weaker couplings changed by up to 11% and 6%. All of those were at the Γ point. For five more centres in smaller cells of InGaZnO₄, In₂O₃ and ZnO, three of them at a mean-value point, the higher cutoff and finer grids changed none by over 4%. In narrower gaps the spin reaches further, and the errors are larger: for Se⁺ in Si, in PBEsol, 512 sites on a mesh changed the nearest Si's coupling by about 20%, and a weaker one by over a factor of two. Each PAW file was tested on a few small radicals or free ions, against all-electron X2C in PySCF in the same functional, with the coupling's operator by our own code. Each isotope below has VASP's error in a for the worst test with s-like spin, and for the worst with pure p or d spin, whose a comes from polarisation alone, where there was such a test. Those errors are percentages of the all-electron HSE06 value, and a positive one lies on the side away from zero. With p or d spin, much of r²SCAN's and PBEsol's difference from HSE06 in a is this error in the core's treatment, so b and the atoms' spins compare the functionals more fairly. The field gradients weren't tested in that way. Quadrupole couplings of B, Zn, Ga, Ge and In may be somewhat off. Searching 61 defects again, with three times the random moves, found a lower state at 7 of their 183 stable charges (4%).", "definitions": "Couplings are for H = S·A·I, with the state's whole spin S, and include the sign of the isotope's magnetic moment. The isotropic part a is the contact term. The axial part b is half of the dipolar principal value of largest size, so an axial tensor has a + 2b along its axis and a − b across it. At g = 2, 28.0 MHz splits a line by 1 mT. Vzz is the electric field gradient's principal value of largest size, and η is |Vxx − Vyy|/|Vzz|. In the methods other than HSE06, b and Vzz are from the principal values whose axes lie nearest to HSE06's. An atom's spin is the net spin, in electrons, of all the space that is nearer to it than to any other atom, so a vacancy's is shared among its neighbours. The parts by angular momentum are those within its PAW sphere, which misses much of a diffuse orbital and can take in some of a neighbour's. Places are in Å from the defect's middle. They and the axes are in the Cartesian frame of the primitive cell below. A small v is a vacancy.", "notes": ["In PBEsol on the mesh a level is partly filled, or a filled one lies above an empty one, so there the state isn't a gapped ground state at this spin.", "In PBEsol the largest coupling of the atom with the most spin differs between the one k-point and the mesh by 23% of the larger, so the other methods' values may be rough too."], "structure_in_HSE06": {"in_words": "One Zn lies on a 4-fold site of Si, with 4 Si at 2.35 to 2.51 Å.", "atoms_as_element_x_y_z_spin": ["Zn 0.00 0.00 0.00 0.13", "Si -1.30 -1.47 1.30 0.03", "Si -1.30 1.30 -1.48 0.03", "Si 1.48 1.30 1.30 0.03", "Si 1.45 -1.45 -1.45 0.32"]}, "spin_on_all_atoms_by_element": {"HSE06": {"Si": 0.87, "Zn": 0.13}, "DD-PBE0": {"Si": 0.89, "Zn": 0.11}, "r²SCAN": {"Si": 0.89, "Zn": 0.11}, "PBEsol": {"Si": 0.9, "Zn": 0.1}, "PBEsol on the mesh": {"Si": 0.9, "Zn": 0.1}}, "isotopes": {"⁶⁷Zn": {"I": "5/2", "γ/2π_MHz/T": 2.669, "Q_barn": 0.122, "natural_abundance_percent": 4.1, "tests_on_radicals": {"with s-like spin": {"all_electron_a_in_HSE06_MHz": 577, "VASP's_error_percent": {"HSE06": -2, "r²SCAN": -1, "PBEsol": 0}}, "VASP's_error_in_b_in_HSE06_percent": 3}}, "²⁹Si": {"I": "1/2", "γ/2π_MHz/T": -8.465, "natural_abundance_percent": 4.6832, "tests_on_radicals": {"with s-like spin": {"all_electron_a_in_HSE06_MHz": -416, "VASP's_error_percent": {"HSE06": 1, "r²SCAN": -5, "PBEsol": 2}}, "with pure p spin": {"all_electron_a_in_HSE06_MHz": -145, "VASP's_error_percent": {"HSE06": 3, "r²SCAN": -15, "PBEsol": 8}}, "VASP's_error_in_b_in_HSE06_percent": -1}}}, "about_the_shells": "No symmetry was imposed on the runs. The approximate point group has those of the crystal's operations that keep the nearby atoms within 0.07 Å (0.2 Å in a flexible network, if its bonds match), and the main spins and their couplings within 15%, in HSE06 or on a mesh if one was run. Spins and tensors are averaged over it, since the supercell and its k-point often have less symmetry than the defect. Where they split like nuclei by more than that, the group found is too low. A shell is the nuclei of one element that lie about as far from the defect's middle and whose principal values match within about 5% of the largest, by symmetry or by chance. Its values are their mean, and its place, neighbours and axis are those of one of them. Only the defect's own atoms, those with the most spin and the most strongly coupled are given, and none that lies nearly as close to the defect's image in the next cell. The values are for one frozen structure, whose spin can be gathered on fewer atoms than ESR finds. A real centre that hops or tunnels between like distortions shows their average, and one on another of the host's sites may differ.", "approximate_point_group": "C3v", "shells": [{"nucleus": "⁶⁷Zn", "count": 1, "role": "the defect's own", "place_Å": "0.00 0.00 0.00", "from_the_nearest_atom_with_the_most_spin_Å": 2.51, "neighbours": "4 Si at 2.35 to 2.51 Å", "spin_on_each_atom": {"HSE06": 0.129, "DD-PBE0": 0.114, "r²SCAN": 0.114, "PBEsol": 0.095, "PBEsol on the mesh": 0.102}, "spin_in_its_sphere_in_HSE06": {"s": -0.002, "p": 0.057, "d": 0.01}, "isotropic_a_MHz": {"HSE06": -15.5, "DD-PBE0": -9.53, "r²SCAN": -11.3, "PBEsol": -1.38, "PBEsol on the mesh": -2.98}, "axial_b_MHz": {"HSE06": 10.5, "DD-PBE0": 9.42, "r²SCAN": 9.59, "PBEsol": 7.83, "PBEsol on the mesh": 5.22}, "principal_values_in_HSE06_MHz": [-26.0, -26.0, 5.59], "axis_of_b_in_HSE06": "0.58 -0.58 -0.58", "quadrupole_coupling_eQVzz/h_MHz": {"HSE06": 29.3, "DD-PBE0": 26.6, "r²SCAN": 26.8, "PBEsol": 23.0, "PBEsol on the mesh": 17.9}, "η_in_HSE06": 0.0}, {"nucleus": "²⁹Si", "count": 1, "role": "the one with the most spin in HSE06", "place_Å": "1.45 -1.45 -1.45", "neighbours": "3 Si at 2.34 Å and 1 Zn at 2.51 Å", "spin_on_each_atom": {"HSE06": 0.321, "DD-PBE0": 0.269, "r²SCAN": 0.275, "PBEsol": 0.212, "PBEsol on the mesh": 0.171}, "spin_in_its_sphere_in_HSE06": {"s": 0.017, "p": 0.128, "d": 0.001}, "isotropic_a_MHz": {"HSE06": -133, "DD-PBE0": -108, "r²SCAN": -128, "PBEsol": -92.2, "PBEsol on the mesh": -69.9}, "axial_b_MHz": {"HSE06": -41.8, "DD-PBE0": -35.0, "r²SCAN": -35.7, "PBEsol": -27.3, "PBEsol on the mesh": -21.4}, "principal_values_in_HSE06_MHz": [-216, -91.1, -91.1], "axis_of_b_in_HSE06": "0.58 -0.58 -0.58"}, {"nucleus": "²⁹Si", "count": 3, "place_Å": "4.14 -4.13 -1.41", "from_the_nearest_atom_with_the_most_spin_Å": 3.8, "neighbours": "4 Si at 2.36 to 2.37 Å", "spin_on_each_atom": {"HSE06": 0.033, "DD-PBE0": 0.032, "r²SCAN": 0.032, "PBEsol": 0.029, "PBEsol on the mesh": 0.024}, "spin_in_its_sphere_in_HSE06": {"s": 0.002, "p": 0.014, "d": 0.001}, "isotropic_a_MHz": {"HSE06": -16.5, "DD-PBE0": -14.2, "r²SCAN": -18.8, "PBEsol": -13.3, "PBEsol on the mesh": -10.9}, "axial_b_MHz": {"HSE06": -4.78, "DD-PBE0": -4.56, "r²SCAN": -4.63, "PBEsol": -4.09, "PBEsol on the mesh": -3.18}, "principal_values_in_HSE06_MHz": [-26.0, -11.9, -11.4], "axis_of_b_in_HSE06": "0.60 -0.60 -0.54"}, {"nucleus": "²⁹Si", "count": 3, "place_Å": "-2.65 2.65 -0.09", "from_the_nearest_atom_with_the_most_spin_Å": 5.95, "neighbours": "4 Si at 2.35 to 2.36 Å", "spin_on_each_atom": {"HSE06": 0.028, "DD-PBE0": 0.028, "r²SCAN": 0.028, "PBEsol": 0.026, "PBEsol on the mesh": 0.022}, "spin_in_its_sphere_in_HSE06": {"s": 0.002, "p": 0.011, "d": 0.001}, "isotropic_a_MHz": {"HSE06": -12.1, "DD-PBE0": -10.3, "r²SCAN": -14.2, "PBEsol": -9.7, "PBEsol on the mesh": -8.59}, "axial_b_MHz": {"HSE06": -3.96, "DD-PBE0": -3.97, "r²SCAN": -4.04, "PBEsol": -3.76, "PBEsol on the mesh": -2.71}, "principal_values_in_HSE06_MHz": [-20.0, -8.34, -7.95], "axis_of_b_in_HSE06": "0.60 -0.60 -0.53"}, {"nucleus": "²⁹Si", "count": 3, "caution": "Some of these results are doubtful; see the notes after them.", "place_Å": "-1.30 1.30 -1.48", "from_the_nearest_atom_with_the_most_spin_Å": 3.89, "neighbours": "3 Si at 2.33 to 2.36 Å and 1 Zn at 2.35 Å", "spin_on_each_atom": {"HSE06": 0.03, "DD-PBE0": 0.029, "r²SCAN": 0.028, "PBEsol": 0.026, "PBEsol on the mesh": 0.04}, "spin_in_its_sphere_in_HSE06": {"s": 0.001, "p": 0.011, "d": 0.002}, "isotropic_a_MHz": {"HSE06": -7.29, "DD-PBE0": -5.39, "r²SCAN": -8.36, "PBEsol": -4.97, "PBEsol on the mesh": -11.0}, "axial_b_MHz": {"HSE06": -3.74, "DD-PBE0": -3.56, "r²SCAN": -3.48, "PBEsol": -3.23, "PBEsol on the mesh": -4.21}, "principal_values_in_HSE06_MHz": [-14.8, -3.78, -3.32], "axis_of_b_in_HSE06": "0.69 -0.69 0.23", "notes_on_the_results": {"caution": ["Between the one k-point and the mesh, PBEsol differs by over a third in this shell's largest hyperfine coupling, so every method is rough there."]}}, {"nucleus": "²⁹Si", "count": 3, "place_Å": "5.50 -5.50 -0.05", "from_the_nearest_atom_with_the_most_spin_Å": 5.89, "neighbours": "4 Si at 2.36 Å", "spin_on_each_atom": {"HSE06": 0.012, "DD-PBE0": 0.012, "r²SCAN": 0.012, "PBEsol": 0.011, "PBEsol on the mesh": 0.009}, "spin_in_its_sphere_in_HSE06": {"s": 0.001, "p": 0.005}, "isotropic_a_MHz": {"HSE06": -5.21, "DD-PBE0": -4.75, "r²SCAN": -6.23, "PBEsol": -5.08, "PBEsol on the mesh": -3.86}, "axial_b_MHz": {"HSE06": -1.66, "DD-PBE0": -1.63, "r²SCAN": -1.64, "PBEsol": -1.55, "PBEsol on the mesh": -1.17}, "principal_values_in_HSE06_MHz": [-8.54, -3.7, -3.4], "axis_of_b_in_HSE06": "0.67 -0.67 0.33"}, {"nucleus": "²⁹Si", "count": 3, "place_Å": "-4.03 4.03 -1.41", "from_the_nearest_atom_with_the_most_spin_Å": 7.75, "neighbours": "4 Si at 2.35 to 2.36 Å", "spin_on_each_atom": {"HSE06": 0.01, "DD-PBE0": 0.011, "r²SCAN": 0.011, "PBEsol": 0.01, "PBEsol on the mesh": 0.011}, "spin_in_its_sphere_in_HSE06": {"s": 0.001, "p": 0.004}, "isotropic_a_MHz": {"HSE06": -4.4, "DD-PBE0": -3.77, "r²SCAN": -5.31, "PBEsol": -3.6, "PBEsol on the mesh": -4.01}, "axial_b_MHz": {"HSE06": -1.46, "DD-PBE0": -1.47, "r²SCAN": -1.49, "PBEsol": -1.42, "PBEsol on the mesh": -1.38}, "principal_values_in_HSE06_MHz": [-7.32, -3.05, -2.83], "axis_of_b_in_HSE06": "0.67 -0.67 0.32"}], "agreement_between_methods": {"about": "Each is against HSE06. The overlap is 1 − Σ|s − s′|/Σ(|s| + |s′|) over all atoms, and is 1 where their spins are the same. The counts and the mean are over the shells above that have a principal value of 5 MHz or more in HSE06, and the mean is of the changes' sizes, in the principal value whose axis lies nearest to that of HSE06's largest.", "DD-PBE0": {"overlap_of_the_atoms'_spins": 0.93, "shells_with_the_same_sign_of_a": "7 of 7", "same_strongest_shell": true, "mean_change_in_the_largest_principal_value_percent": 13}, "r²SCAN": {"overlap_of_the_atoms'_spins": 0.92, "shells_with_the_same_sign_of_a": "7 of 7", "same_strongest_shell": true, "mean_change_in_the_largest_principal_value_percent": 11}, "PBEsol": {"overlap_of_the_atoms'_spins": 0.83, "shells_with_the_same_sign_of_a": "7 of 7", "same_strongest_shell": true, "mean_change_in_the_largest_principal_value_percent": 24}}, "host_crystal": {"space_group": "Fd-3m", "primitive_cell_Å": ["0.0000 2.7221 -2.7221", "-2.7221 -2.7221 0.0000", "0.0000 2.7221 2.7221"], "supercell_matrix": [[-3, -6, -3], [-3, 0, 3], [-3, 0, -3]], "nearest_image_Å": 16.3}, "run_times": ["a rough start in PBEsol or PBEsol+U, an HSE06 relaxation, and the couplings in HSE06 and then in the three other methods, and in PBEsol on a mesh, in VASP (216 atoms): 3,756 s on 32 vCPUs (AMD EPYC)."]}